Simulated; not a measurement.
{"formula": "NaTiVF6", "space_group": "C2/c", "property": "electric field gradients and quadrupole couplings", "method": {"name": "r²SCAN+U (U = 1.4 eV on Ti and 1 eV on V)", "program": "dft", "known_error": "In our tests on 74 crystals, none a known magnet or with a U, 83 quadrupole couplings lay typically 10% from the measured ones, but small ones can be far off, and in four salts with nearly degenerate d orbitals Fe's Mössbauer splittings were mostly 1.6 to 3 times too large."}, "notes": ["The gradients are for atoms at rest. Vzz is the tensor's principal value of largest size. A coupling is the size of eQVzz/h, for the isotope's tabulated quadrupole moment Q (Stone, IAEA, INDC(NDS)-0833, 2021). A site's number counts its element's sites in the structure's order.", "The gradients are those of the magnetic state, whose order, uneven filling of the orbitals or slight distortion can give a site a gradient or an asymmetry that the structure's symmetry forbids. Where it makes a site's atoms differ, the largest is given. An NQR line leaves out the hyperfine field of that order, which would split it.", "The remaining notes are on the crystal's structure and ground state.", "The crystal's structure is within 0.1 Å of space group P-31c.", "In our tests on five chlorides and bromides, the gap in r²SCAN with a U was up to 1.5 eV too narrow. We have tested no fluoride, whose gap may be several eV too narrow.", "r²SCAN+U can choose the wrong magnetic order, or give one to a crystal that really has none.", "With a U, an order of the d orbitals can distort a crystal far more than it really does."], "caution": "The crystal's structure or ground state is in some doubt; see the notes after the results.", "structure": {"cell": {"a": 5.394, "b": 9.384, "c": 9.399, "beta": 90.25}, "sites": [["Na", "4a", 0, 0, 0], ["Ti", "4e", 0, 0.3339, 0.25], ["V", "4e", 0, 0.6691, 0.25], ["F", "8f", 0.1435, 0.4937, 0.3602], ["F", "8f", 0.1642, 0.181, 0.3601], ["F", "8f", 0.1846, 0.1732, 0.8632]], "relaxed_in": "r²SCAN+U (U = 1.4 eV on Ti and 1 eV on V)", "starting_structure": "a calculated one from the Alexandria database"}, "values": {"sites": {"Na": {"Vzz_1e21_V_per_m2": -0.23, "asymmetry": 0.43, "Vzz_axis": "at 17° to its shortest bond (to F)", "isotope": "23Na", "quadrupole_coupling_size_MHz": 0.591, "highest_NQR_line_MHz": 0.304}, "Ti": {"Vzz_1e21_V_per_m2": 7.94, "asymmetry": 0.08, "isotope": "49Ti", "quadrupole_coupling_size_MHz": 47.4, "highest_NQR_line_MHz": 10.2}, "V": {"Vzz_1e21_V_per_m2": 1.08, "asymmetry": 0.43, "isotope": "51V", "quadrupole_coupling_size_MHz": 1.35, "highest_NQR_line_MHz": 0.285}, "F1": {"Vzz_1e21_V_per_m2": -5.34, "asymmetry": 0.43}, "F2": {"Vzz_1e21_V_per_m2": -4.38, "asymmetry": 0.63}, "F3": {"Vzz_1e21_V_per_m2": -5.61, "asymmetry": 0.39}}}, "ground_state": {"method": "r²SCAN+U", "program": "dft", "energy_above_hull_meV_per_atom": 38, "magnetic_order": "ferrimagnetic", "kind_of_order_is_decided_in_this_method": false}, "notes_on_the_results": {"notes": ["The remaining notes are on the crystal's structure and ground state.", "The crystal's relaxation began in space group P-31c with 18 atoms in the primitive cell, and didn't keep that symmetry.", "The magnetic order is undecided, since the lowest states are too close to rank with confidence.", "The electrons with a U may settle in several states, and this is the lowest that a search found in this cell."]}, "run_times": {"this_property": ["r²SCAN+U single point with electric field gradients (18 atoms, 160 k-points, spin-polarised): 35 s on 16 vCPUs (Intel Xeon)."]}}